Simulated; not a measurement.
{"formula": "Rb2NpSi3O9", "space_group": "P6_3/m", "property": "magnetic ordering temperature, exchange couplings and magnons", "method": {"name": "r²SCAN+U (U = 1 eV on Np) fit to collinear orders' energies, with a classical Monte Carlo", "program": "The DFT code and UppASD 6.0.2", "known_error": "Our tests had too few crystals with such spins to give its error."}, "notes": ["These values belong to the calculated collinear order, which may well not be the real one, and another order would have others.", "The couplings are from the energies of collinear orders, with the relaxed crystal held. 10 runs were made, in cells of up to 60 atoms. The k-meshes have 12 to 48 points.", "The Curie–Weiss temperature is much rougher than an ordering temperature, and can have the wrong sign where couplings compete.", "With the same couplings, quantum spins S would have mean-field and Curie–Weiss temperatures (S + 1)/S times as large as these classical ones.", "With a U the couplings and magnons may still be too strong. Classical spins order too low, which can hide that in the temperature.", "The remaining notes are on the crystal's structure and ground state.", "The ground state's moments on neptunium are the spins alone, without the orbital moments that spin–orbit coupling brings. The real moments on neptunium, and their order, may be quite different, or they may vanish.", "With spin–orbit coupling a gap in r²SCAN+U is usually too narrow, so it needn't be nearer the real one than the gap without.", "r²SCAN+U can choose the wrong magnetic order, or give one to a crystal that really has none."], "caution": "Some of these results are doubtful; see the notes after them.", "structure": {"cell": {"a": 7.226, "c": 10.529}, "sites": [["Rb", "4f", "1/3", "2/3", 0.0573], ["Np", "2b", 0, 0, 0], ["Si", "6h", 0.3966, 0.1328, 0.25], ["O", "6h", 0.4921, 0.3931, 0.25], ["O", "12i", 0.0293, 0.7603, 0.6207]], "relaxed_in": "r²SCAN+U (U = 1 eV on Np)", "starting_structure": "a guess, made by putting other elements into another crystal's structure, and relaxing or resizing it with learned potentials"}, "values": {"neel_temperature_K": null}, "ground_state": {"method": "r²SCAN+U", "program": "dft", "energy_above_hull_meV_per_atom": 0, "magnetic_order": "antiferromagnetic", "kind_of_order_is_decided_in_this_method": false}, "notes_on_the_results": {"notes": ["Because of the f moments of Np, none of the figures below is given as a value.", "They are fitted to E = −Σ J e·e over pairs of unit vectors, so a positive J favours parallel spins. There are 3 couplings, out to 8.9 Å, which take in those of longer bonds. The fit misses the energies by 0.00 meV per spin, where those energies span 0.37 meV per spin. The spins are Np 3.0 μB, by the orders' net moments. Spin–orbit coupling is left out, and the functional describes the f moments of Np badly, so what follows may be far from the truth.", "The chief couplings in meV, each with the first atom's number of such neighbours and how their spins lie: Np–Np −0.18 (2 at 5.26 Å, opposed), 0.00 (6 at 7.23 Å, parallel), 0.00 (12 at 8.94 Å, opposed).", "All of one atom's couplings add up to: Np +0.30 meV. In such a sum each counts as positive where it favours this order. In the model, parallel spins lie 0.30 meV per spin above this order, with the structure held.", "Cooled in UppASD, the model ends in a spiral or canted state, 0.04 meV per spin below this order. That gain is 22.6% of the cooled state's energy. In that state the Np–Np pairs at 7.23 Å that are parallel in this order have a mean cosine of −0.50, and the Np–Np pairs at 8.94 Å that are opposed in this order have a mean cosine of +0.50.", "In a classical Monte Carlo (UppASD) the cooled state orders at 0.46 K, against 1.5 K in mean field. That state isn't the collinear order that was calculated. The Curie–Weiss temperature is −1.1 K for these classical spins.", "The remaining notes are on the crystal's structure and ground state.", "The magnetic order is undecided, since the lowest states are too close to rank with confidence.", "The gap depends on the order: in r²SCAN+U and on the same k-points, another state, with a net moment of 3.0 μB per formula unit, has a gap that is 0.22 eV narrower."]}, "run_times": {"this_property": ["r²SCAN+U single point, 10 runs (spin-polarised): from 33 s (30 atoms, 48 k-points) to 2.4 min (60 atoms, 12 k-points) on 16 vCPUs (Intel Xeon), summing to 14 min.", "UppASD, classical Heisenberg Monte Carlo temperature scan with the model's ground state (2 spins and 20 couplings per cell, supercells of some thousands of spins): 26 s on 16 vCPUs (AMD EPYC).", "Together these used 3.9 vCPU-hours."]}}